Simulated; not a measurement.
{"formula": "Cs3SI", "space_group": "Pnma", "property": "electric field gradients and quadrupole couplings", "method": {"name": "r²SCAN+rVV10", "program": "dft", "known_error": "In our tests on 74 crystals, 83 quadrupole couplings of various elements lay typically 10% from the measured ones, and within 25% four times in five, though small ones can be far off."}, "notes": ["The gradients are for atoms at rest. Vzz is the tensor's principal value of largest size. A coupling is the size of eQVzz/h, for the isotope's tabulated quadrupole moment Q (Stone, IAEA, INDC(NDS)-0833, 2021). A site's number counts its element's sites in the structure's order.", "Spin–orbit coupling is left out, which can move the gradients at and beside I. In our tests it moved some heavy elements' by next to nothing, and Bi's in Bi₂Se₃ by over half.", "The remaining notes are on the crystal's structure and ground state.", "The gap in r²SCAN+rVV10 is typically 20 to 30% too narrow, by our tests."], "caution": "Some of these results are doubtful; see the notes after them.", "structure": {"cell": {"a": 9.014, "b": 5.367, "c": 19.74}, "sites": [["Cs", "4c", 0.0145, 0.25, 0.091], ["Cs", "4c", 0.1623, 0.25, 0.7023], ["Cs", "4c", 0.3693, 0.25, 0.9562], ["S", "4c", 0.2681, 0.25, 0.5444], ["I", "4c", 0.1371, 0.25, 0.3034]], "relaxed_in": "r²SCAN+rVV10", "starting_structure": "a calculated one from the Alexandria database"}, "values": {"sites": {"Cs1": {"Vzz_1e21_V_per_m2": 3.88, "asymmetry": 0.49, "isotope": "133Cs", "quadrupole_coupling_size_MHz": 0.322, "highest_NQR_line_MHz": 0.067}, "Cs2": {"Vzz_1e21_V_per_m2": 4.96, "asymmetry": 0.59, "isotope": "133Cs", "quadrupole_coupling_size_MHz": 0.411, "highest_NQR_line_MHz": 0.085}, "Cs3": {"Vzz_1e21_V_per_m2": 9.5, "asymmetry": 0.48, "isotope": "133Cs", "quadrupole_coupling_size_MHz": 0.788, "highest_NQR_line_MHz": 0.165}, "S": {"Vzz_1e21_V_per_m2": 1.06, "asymmetry": 0.25, "isotope": "33S", "quadrupole_coupling_size_MHz": 1.77, "highest_NQR_line_MHz": 0.895}, "I": {"Vzz_1e21_V_per_m2": 2.44, "asymmetry": 0.99, "isotope": "127I", "quadrupole_coupling_size_MHz": 40.6, "highest_NQR_line_MHz": 10.8}}}, "ground_state": {"method": "r²SCAN+rVV10", "program": "dft", "energy_above_hull_meV_per_atom": 35, "magnetic_order": "none"}, "notes_on_the_results": {"notes": ["By Löwdin's projections, I's p orbital along the axis of Vzz holds 1.77 electrons, and the two across it 1.79 each on average. These counts move charge from anions to cations, so they compare only between sites with like neighbours, and to about 0.03 electron. In our tests an imbalance of under 0.2 electron followed the gradient poorly.", "Where the asymmetry is near 1, Vzz's sign and axis say little."]}, "run_times": {"this_property": ["r²SCAN+rVV10 single point with electric field gradients (20 atoms, 40 k-points): 23 s on 16 vCPUs (Intel Xeon).", "r²SCAN+rVV10 single point (20 atoms, 40 k-points): 34 s on 16 vCPUs (Intel Xeon).", "Together these used 15 vCPU-minutes."]}}